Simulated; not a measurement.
{"formula": "Rb2S5", "space_group": "P2_12_12_1", "property": "second-order optical susceptibility", "method": {"name": "r²SCAN perturbation theory to third order, for the electrons at low frequency with the ions held, on the structure from r²SCAN+rVV10", "program": "The DFT code, with our own scripts for the figures over directions", "known_error": "In our tests on 17 crystals with gaps over 1.5 eV in r²SCAN, a main entry was typically 15% from the one measured with infrared light and at worst 3 times it, in NaNO₂, and small entries were far rougher."}, "notes": ["The response has local fields but no excitons, and keeps r²SCAN's own gap, which is about 2.0 eV on its k-mesh, though a mesh can miss the band edges.", "d is half of χ⁽²⁾, in Voigt's notation with x, y and z along a, b and c. Symmetry, and Kleinman's at low frequency, gives the entries that aren't listed, and all change sign in the inverted crystal.", "A powder's d is Kurtz and Perry's root mean square over orientations, which ignores phase matching. The largest d is a size, without its sign.", "Miller's ratio is the powder's d over the cube of the mean linear susceptibility.", "The remaining notes are on the crystal's structure and ground state.", "The gap in r²SCAN+rVV10 is typically 20 to 30% too narrow, by our tests."], "caution": "The crystal's structure or ground state is in some doubt; see the notes after the results.", "structure": {"cell": {"a": 6.551, "b": 6.833, "c": 17.374}, "sites": [["Rb", "4a", 0.0783, 0.2532, 0.1607], ["Rb", "4a", 0.1108, 0.4192, 0.5152], ["S", "4a", 0.05, 0.7567, 0.1574], ["S", "4a", 0.0585, 0.6121, 0.8042], ["S", "4a", 0.0711, 0.3705, 0.8771], ["S", "4a", 0.088, 0.9212, 0.5233], ["S", "4a", 0.25, 0.8285, 0.8486]], "relaxed_in": "r²SCAN+rVV10", "starting_structure": "a measured one from the Crystallography Open Database"}, "values": {"powder_d_pm_per_V": 1.77, "largest_d_with_pump_and_harmonic_polarised_alike_pm_per_V": 2.42, "light_polarised_for_that_d": "at θ = 55° from z and φ = 45° from x", "d_pm_per_V": {"d14": -2.1}, "refractive_indices_for_light_polarised": {"along a": 2.067, "along b": 1.928, "along c": 1.954}, "miller_ratio_pm_per_V": 0.07}, "ground_state": {"method": "r²SCAN+rVV10", "program": "dft", "energy_above_hull_meV_per_atom": 0, "magnetic_order": "none"}, "notes_on_the_results": {"notes": ["The remaining notes are on the crystal's structure and ground state.", "Learned potentials relaxed some other structures of this formula and put them higher, and DFT didn't calculate them, so one may still be lower."]}, "run_times": {"this_property": ["r²SCAN DFPT Raman tensors and χ⁽²⁾ with their ground state (28 atoms, 32 k-points, further k-points of its own for the field's response): 2.3 min on 16 vCPUs (AMD EPYC)."]}}